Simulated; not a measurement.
{"formula": "Sr4Ca3Mg", "space_group": "P4/mmm", "property": "electric field gradients and quadrupole couplings", "method": {"name": "r²SCAN", "program": "dft", "known_error": "In our tests on 74 crystals, 83 quadrupole couplings of various elements lay typically 10% from the measured ones, and within 25% four times in five, though small ones can be far off."}, "notes": ["The gradients are for atoms at rest. Vzz is the tensor's principal value of largest size. A coupling is the size of eQVzz/h, for the isotope's tabulated quadrupole moment Q (Stone, IAEA, INDC(NDS)-0833, 2021). A site's number counts its element's sites in the structure's order."], "caution": "Some of these results are doubtful; see the notes after them.", "values": {"sites": {"Sr1": {"Vzz_1e21_V_per_m2": -0.46, "asymmetry": 0.0, "isotope": "87Sr", "quadrupole_coupling_size_MHz": 3.38, "highest_NQR_line_MHz": 0.563}, "Sr2": {"Vzz_1e21_V_per_m2": -0.15, "asymmetry": 0.0, "isotope": "87Sr", "quadrupole_coupling_size_MHz": 1.08, "highest_NQR_line_MHz": 0.179}, "Ca1": {"Vzz_1e21_V_per_m2": 0.14, "asymmetry": 0.0, "isotope": "43Ca", "quadrupole_coupling_size_MHz": 0.142, "highest_NQR_line_MHz": 0.03}, "Ca2": {"Vzz_1e21_V_per_m2": 0.11, "asymmetry": 0.0, "isotope": "43Ca", "quadrupole_coupling_size_MHz": 0.107, "highest_NQR_line_MHz": 0.023}, "Mg": {"Vzz_1e21_V_per_m2": 0.06, "asymmetry": 0.0, "Vzz_axis": "along c", "isotope": "25Mg", "quadrupole_coupling_size_MHz": 0.291, "highest_NQR_line_MHz": 0.087}}}, "structure": {"cell": {"a": 4.19, "c": 21.239}, "sites": [["Sr", "2g", 0, 0, 0.1338], ["Sr", "2g", 0, 0, 0.4023], ["Ca", "1c", 0.5, 0.5, 0], ["Ca", "2h", 0.5, 0.5, 0.2677], ["Mg", "1d", 0.5, 0.5, 0.5]], "relaxed_in": "r²SCAN", "starting_structure": "a calculated one from the Alexandria database"}, "ground_state": {"method": "r²SCAN", "program": "dft", "energy_above_hull_meV_per_atom": 38, "magnetic_order": "none"}, "notes_on_the_results": {"notes": ["At Sr1, Sr2, Ca1 and Ca2, a coarser mesh of k-points may change the gradient by up to a quarter, or by 0.04 × 10²¹ V/m² where it is small."]}, "run_times": {"this_property": ["r²SCAN single point with electric field gradients (8 atoms, 1,176 k-points): 11 s on 16 vCPUs (AMD EPYC).", "r²SCAN single point with electric field gradients (8 atoms, 484 k-points): 22 s on 4 vCPUs (AMD EPYC).", "Together these used 4.4 vCPU-minutes."]}}